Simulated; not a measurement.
{"formula": "MgSb4Se7", "space_group": "P-3m1", "property": "relaxed structure and formation energy", "method": {"name": "r²SCAN+rVV10", "program": "dft", "known_error": "On layered crystals in our tests, it missed measured formation enthalpies by 0.08 eV per atom and volumes by 1.9% on average. Its competing phases and elements may have used any of our builds. Put on one zero, their energies agreed within 0.13 meV per atom in nine of ten, but about one magnetic run in fifty ended in another state."}, "notes": ["The values with spin–orbit coupling rest on a further run, with no atom moved. All the others leave it out.", "The hull is built from a list of measured and predicted phases of these elements, in the same method. Most of those were relaxed by a learned potential and then loosely by DFT, which in a few left the potential's cell as it was.", "A label such as Sb1 counts that element's sites, in the structure's order.", "The formation energy is relative to hcp Mg, rhombohedral Sb and trigonal Se.", "Our list of phases has no other structure of this formula, so none was compared.", "Its two gaps alone don't show whether spin–orbit coupling has inverted the bands.", "With spin–orbit coupling a gap in r²SCAN+rVV10 is usually too narrow, unless the bands are inverted, so it needn't be nearer the real one than the gap without."], "caution": "Some of these results are doubtful; see the notes after them.", "structure": {"cell": {"a": 4.014, "c": 22.511}, "sites": [["Mg", "1a", 0, 0, 0], ["Sb", "2d", "1/3", "2/3", 0.1526], ["Sb", "2d", "1/3", "2/3", 0.4164], ["Se", "1b", 0, 0, 0.5], ["Se", "2c", 0, 0, 0.2204], ["Se", "2d", "1/3", "2/3", 0.6525], ["Se", "2d", "1/3", "2/3", 0.934]], "relaxed_in": "r²SCAN+rVV10", "before_relaxation": {"source": "a calculated one from the Alexandria database", "space_group": "P-3m1", "cell": {"a": 4.056, "c": 23.883}, "sites": [["Mg", "1a", 0, 0, 0], ["Sb", "2d", "1/3", "2/3", 0.1448], ["Sb", "2d", "1/3", "2/3", 0.4206], ["Se", "1b", 0, 0, 0.5], ["Se", "2c", 0, 0, 0.2091], ["Se", "2d", "1/3", "2/3", 0.6448], ["Se", "2d", "1/3", "2/3", 0.9372]]}}, "values": {"formation_energy_eV_per_atom": -0.462, "energy_above_hull_meV_per_atom": 24, "cohesive_energy_eV_per_atom": 3.12, "band_gap_eV": 0.34, "gap_is_direct": true, "least_direct_gap_eV": 0.34, "density_g_per_cm3": 5.63, "volume_Å3_per_atom": 26.17, "magnetic_order": "none", "formation_energy_with_spin_orbit_eV_per_atom": -0.454, "band_gap_with_spin_orbit_eV": 0.23, "least_direct_gap_with_spin_orbit_eV": 0.23, "dimensions_of_bonding": 2, "is_polar": false, "nearest_neighbours_Å": {"Mg–Se": 2.75, "Sb–Se": 2.77}, "neighbours": {"Mg": "6 Se at 2.75 Å [MgSe₆ octahedron, angles 86 to 94°]", "Sb1 and Sb2": "6 Se at 2.77 to 3.03 Å [SbSe₆ octahedron, angles 83 to 93°]", "Se1": "6 Sb at 2.99 Å", "Se2 and Se3": "3 Sb at 2.77 to 2.79 Å", "Se4": "3 Mg at 2.75 Å and 3 Sb at 3.03 Å"}, "lowest_mixture_of_other_formulas": [{"formula": "Sb2Se3", "space_group": "Pnma", "share_of_atoms": 0.833, "formation_energy_eV_per_atom": -0.289, "structure_is_from": "the Materials Project"}, {"formula": "MgSe", "space_group": "Fm-3m", "share_of_atoms": 0.167, "formation_energy_eV_per_atom": -1.473, "structure_is_from": "the Materials Project"}], "energy_above_that_mixture_meV_per_atom": 24}, "notes_on_the_results": {"notes": ["DFT reaches this structure both by itself and after a learned potential has taken the relaxation's first steps. No distortion of lower symmetry was looked for, except any that an order of spins or orbitals brings, so the crystal may be unstable against one.", "With a gap as narrow as this crystal's, r²SCAN+rVV10 can put the wrong valley lowest, as it does in Ge.", "Through its 6 Se, Mg shares edges with 6 Mg and 6 Sb, and corners with 6 Sb. Through its 6 Se, Sb1 shares edges with 3 Mg and 6 Sb, and corners with 3 Mg. Through its 6 Se, Sb2 shares edges with 9 Sb, and corners with 3 Sb (Sb–Se–Sb 180°).", "The strongest bonds, judged by their lengths, form layers, and the shortest contact between those is Se–Se at 3.68 Å.", "No moments survive from a start with parallel spins.", "The band gap is direct, at Γ.", "In r²SCAN+rVV10, a gap as narrow as this crystal's is often half the real one, or less."]}, "run_times": {"relaxation_and_ground_state": ["The learned potential PET-MAD, first guess at the structure, which DFT may not use (12 atoms): 12 s on 4 vCPUs (AMD EPYC).", "r²SCAN+rVV10 single point, 5 runs (12 atoms, 36 k-points): from 6 s to 12 s (spin-polarised) on 4 vCPUs (AMD EPYC), summing to 45 s.", "r²SCAN+rVV10 relaxation, 2 runs (12 atoms): 11 s (162 k-points, 4 steps) and 14 s (98 k-points, 6 steps) on 16 vCPUs (AMD EPYC).", "r²SCAN+rVV10 relaxation (12 atoms, 36 k-points, 6 steps): 17 s on 4 vCPUs (AMD EPYC).", "r²SCAN+rVV10 single point with band energies (12 atoms, 144 k-points, bands at 71 k-points): 12 s on 16 vCPUs (AMD EPYC).", "r²SCAN+rVV10 single point with band energies (12 atoms, 144 k-points, bands at 7 k-points): 12 s on 4 vCPUs (AMD EPYC).", "r²SCAN+rVV10+SOC single point with band energies, 2 runs (12 atoms, 36 k-points): 10 s (bands at 7 k-points) and 14 s (with a search for the band edges over many further k-points) on 16 vCPUs (AMD EPYC).", "Together these used 22 vCPU-minutes."]}}